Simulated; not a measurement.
{"formula": "Fe2Pt3", "space_group": "Fdd2", "property": "magnetocrystalline anisotropy and orbital moments", "method": {"name": "r²SCAN with spin–orbit coupling, in the projected form, by second variation, summed by tetrahedra, without the spins' canting", "program": "dft", "known_error": "On 20 ferromagnetic metals in our tests, given their measured structures and orders, it had the measured easy direction for 16 and the anisotropy constant within a factor of two for 10, but another order can reverse its sign. r²SCAN has no unique form for spins that can tilt. On 60 random magnets with small cells, in the DFT code but with smearing, older PAW data and coarser k-meshes, the spin–orbit part in its multicollinear form, which we trust less, differed from the projected form's by a median of 21%, and had the other sign for 6."}, "notes": ["The anisotropy field is 2K/M, the magnetic hardness is √(K/μ₀M²), and the bound on the energy product is for a coercivity as large as that field.", "With so heavy an element, second variation can be a third off a self-consistent result.", "The anisotropy is for 0 K, and includes the dipolar energy. We haven't tested the orbital moments against measurements.", "An element's sites are numbered as they come in the structure.", "The remaining notes are on the crystal's structure and ground state.", "r²SCAN puts the magnetic metals Cr, Fe and Co too low in energy beside many of their compounds, so one that has been made can seem unstable, most of all where that element is among its competing phases.", "r²SCAN can give a metal moments that are too large, or that the real one lacks, and can choose the wrong order."], "structure": {"cell": {"a": 9.347, "b": 13.047, "c": 4.744}, "sites": [["Fe", "16b", 0.0283, 0.2012, 0], ["Pt", "8a", 0, 0, 0.0366], ["Pt", "16b", 0.0456, 0.1046, 0.5271]], "relaxed_in": "r²SCAN", "starting_structure": "a calculated one from the Alexandria database"}, "values": {"anisotropy_constant_MJ_per_m3": 2.51, "anisotropy_energy_meV_per_magnetic_atom": 0.57, "easy_axis": "b", "hard_axis": "c", "direction_is_clear_of_the_k_point_error": true, "anisotropy_field_T": 5.1, "magnetic_hardness_parameter": 1.43, "bound_on_the_energy_product_kJ_per_m3": 307, "spin_magnetisation_T": 1.24, "orbital_moments_μB": {"spins along b": {"Fe": 0.073, "Pt1": 0.093, "Pt2": 0.082}, "spins along a": {"Fe": 0.081, "Pt1": 0.075, "Pt2": 0.098}}}, "ground_state": {"method": "r²SCAN", "program": "dft", "energy_above_hull_meV_per_atom": 86, "magnetic_order": "ferromagnetic"}, "notes_on_the_results": {"notes": ["Spin–orbit coupling is added to the collinear state by second variation. In r²SCAN the spin moments within atomic spheres are Fe 3.36, Pt1 0.39, Pt2 0.41 μB. The magnetic atoms are taken to be those of Fe.", "The easiest direction is b. Spins along a cost 0.57 meV per magnetic atom more, and along c, the hardest, 1.35. The barrier between the first two is K = 2.51 MJ/m³, to within about 0.11 from the k-points and how they are summed.", "In meV per magnetic atom, the energy along a less that along b is made of +0.51 from spin–orbit coupling in second variation with smearing, +0.05 from removing the smearing and +0.01 from the dipolar fields between the atoms (without a sample's shape). Half the change in each element's spin–orbit energy is Fe −0.24, Pt +0.77. That splits what two elements cause together equally between them, and would add up to the first part if second order were exact.", "Orbital moments are means over a site's atoms, projected on orthogonalised (Löwdin) atomic orbitals, in second variation, and positive where parallel to the atom's spin.", "The dipolar part is summed over the spin density of the run without spin–orbit coupling. It leaves out each atom's field on itself, taking an atom to be all the points that lie nearest to it.", "In its projected form, r²SCAN sees the spin density only along the direction that is being tested, so a tilt of the spins away from that direction has no exchange field. Symmetry lets the spins cant when they lie along some of these directions. The projected form leaves out the energy of that canting, which can exceed the whole anisotropy, and reverse its sign.", "The finest k-mesh has 8,748 points. The directions' energies are summed on it by tetrahedra, which have no smearing but converge more slowly with the k-mesh. The density, the spin and orbital moments and the elements' shares have a Gaussian smearing of 0.1 eV. The PAW data and the cutoff, of 627 eV, are the defaults of the DFT code."]}, "run_times": {"this_property": ["r²SCAN single point (10 atoms, 324 k-points, spin-polarised): 33 s on 8 vCPUs (Intel Xeon).", "NumPy and SciPy, dipolar sum over the spin density: 4 s on 8 vCPUs (Intel Xeon).", "r²SCAN single point with force-theorem magnetic anisotropy, continued from the converged state, 2 runs (10 atoms, 324 k-points, spin-polarised): 5.9 min (2,592-point k-mesh for the non-self-consistent bands) and 15 min (8,748-point k-mesh for the non-self-consistent bands) on 8 vCPUs (Intel Xeon).", "Together these used 2.9 vCPU-hours."]}}